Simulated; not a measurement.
{"formula": "K4Nb2S11", "space_group": "Pca2_1", "property": "the band gap in LAK, TASK, mTASK or HLE17, semilocal stand-ins for a hybrid", "method": {"name": "a meta-GGA made for gaps, starting from the crystal as relaxed in r²SCAN+rVV10", "program": "VASP 6.6.1", "settings": {"functional": "HLE17"}, "run_in": "HLE17", "in_general": "Each meta-GGA is self-consistent on the ground state's structure and magnetic order, without spin–orbit coupling. Against measured gaps, our mean signed errors for s–p semiconductors and for insulators over 4.5 eV were: TASK +0.1 and −0.5 eV, mTASK +0.4 and +0.5, LAK −0.2 and −2.4, HLE17 −0.3 and −1.7, and r²SCAN −0.6 and −2.5. All were low for oxides with empty d shells, and TASK averaged −0.7 in oxides and fluorides. VASP gives the levels, and our own scripts find the band edges. Any check in GPAW calls Libxc through a wrapper of our own for LAK and HLE17, and makes some of its PAW files afresh.", "caveats": ["HLE17's authors scaled its exchange and correlation empirically, partly to match semiconductors' measured band gaps, and this crystal may have been among those used."]}, "values": {"band_gap_in_HLE17_in_eV": 1.63, "excess_of_the_least_direct_gap_over_the_band_gap_in_HLE17_in_eV": 0}, "structure": {"cell": {"a": 13.093, "b": 7.417, "c": 17.83}, "sites": [["K", "4a", 0.038, 0.2102, 0], ["K", "4a", 0.0853, 0.1824, 0.2973], ["K", "4a", 0.2121, 0.8024, 0.1504], ["K", "4a", 0.226, 0.6494, 0.8983], ["Nb", "4a", 0.0635, 0.259, 0.7453], ["Nb", "4a", 0.1211, 0.2046, 0.5562], ["S", "4a", 0.0192, 0.4737, 0.6432], ["S", "4a", 0.0221, 0.0237, 0.6498], ["S", "4a", 0.0478, 0.7609, 1.0016], ["S", "4a", 0.0608, 0.4025, 0.4502], ["S", "4a", 0.0836, 0.7463, 0.309], ["S", "4a", 0.1023, 0.5817, 0.7313], ["S", "4a", 0.1636, 0.0113, 0.8003], ["S", "4a", 0.184, 0.2559, 0.8538], ["S", "4a", 0.1904, 0.9745, 0.493], ["S", "4a", 0.2355, 0.415, 0.0725], ["S", "4a", 0.2473, 0.2347, 0.6604]], "relaxed_in": "r²SCAN+rVV10", "starting_structure": "a measured one from the Crystallography Open Database"}, "notes_on_the_results": {"notes": ["Band gap in HLE17, by VASP, on the structure that r²SCAN+rVV10 gave: 1.63 eV, direct, at the zone-boundary point k = (0, 0.5, 0). Here k is in the reciprocal axes of the conventional cell.", "Band gap in r²SCAN+rVV10 itself, by our DFT code in the ground state: 1.62 eV, direct, at the zone-boundary point k = (0, 0.5, 0)."]}, "run_times": {"this_calculation": ["VASP, HLE17 ground state and band-edge search (68 atoms, 6 k-points): 5.8 h on 16 vCPUs (AMD EPYC)."]}}